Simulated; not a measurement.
{"formula": "Ba3PtO5", "space_group": "P4/mbm", "property": "phonon spectrum", "method": {"name": "harmonic phonons by finite displacements in r²SCAN", "program": "Our DFT code for the forces and phonopy 4.13 for the interpolation, with our own scripts for the force constants and sums", "known_error": "In our tests of r²SCAN, 11 of 136 crystals with a measured structure had an imaginary mode, and in 7 crystals whose lowest mode was at 20i to 73i cm⁻¹, VASP's lay within 9 cm⁻¹ of it."}, "notes": ["The force constants are from frozen waves at 6 distinct wavevectors, on a superlattice that is at least 12 Å across.", "The electrons are smeared by 0.15 eV, which weakens any anomaly that comes from the Fermi surface.", "The zone's boundary is listed only where a wave doubles the cell.", "The k-points can move a metal's low modes far: in our tests a denser mesh raised one by half in one metal, and made a large imaginary one real in another.", "The spectrum is that of this magnetic state, and weak moments that the real metal lacks could hide an instability.", "The dispersion's lines are in the reciprocal axes of the conventional cell, and run from Γ up to the wave that doubles the primitive cell. A point with * is interpolated, which is least sure for the lowest branches, and can make a real mode imaginary.", "A negative frequency is an imaginary one.", "The values leave out spin–orbit coupling.", "The remaining notes are on the crystal's structure and ground state.", "Without a U, r²SCAN can turn an insulating oxide or halide with moments into a metal.", "The magnetic orders were compared without spin–orbit coupling, which is strong on Pt, and can change which is lowest.", "r²SCAN can give a metal moments that are too large, or that the real one lacks, and can choose the wrong order."], "caution": "Some of these results are doubtful; see the notes after them.", "values": {"has_imaginary_modes": true, "most_imaginary_frequency_cm-1": -236, "most_imaginary_at": "M", "highest_frequency_cm-1": 666, "optical_frequencies_at_gamma_cm-1": [-112, -111, 51, 51, 56, 56, 76, 76, 77, 78, 91, 91, 95, 107, 110, 110, 111, 111, 112, 122, 131, 133, 133, 136, 148, 148, 150, 152, 180, 209, 246, 246, 246, 263, 263, 274, 276, 289, 289, 323, 323, 344, 344, 349, 353, 590, 594, 598, 633, 633, 666], "frequencies_at_zone_boundary_cm-1": {"M": [-236, -236, -63, -63, 26, 26, 44, 44, 57, 57, 58, 58, 66, 66, 90, 90, 93, 93, 114, 114, 120, 120, 132, 132, 134, 134, 135, 135, 135, 135, 143, 143, 221, 221, 270, 270, 276, 276, 278, 278, 292, 292, 323, 323, 336, 336, 348, 348, 595, 595, 630, 630, 637, 637], "X": [-179, -179, -58, -58, 32, 32, 48, 48, 59, 59, 62, 62, 86, 86, 102, 102, 104, 104, 112, 112, 115, 115, 116, 116, 132, 132, 143, 143, 145, 145, 151, 151, 221, 221, 253, 253, 275, 275, 281, 281, 307, 307, 313, 313, 330, 330, 353, 353, 596, 596, 612, 612, 654, 654], "Z": [-133, -133, -80, 20, 33, 33, 44, 47, 50, 50, 55, 55, 71, 71, 81, 88, 90, 90, 100, 101, 113, 122, 122, 124, 124, 128, 132, 136, 156, 156, 167, 192, 192, 209, 218, 249, 263, 263, 294, 294, 301, 305, 323, 323, 330, 341, 447, 447, 588, 597, 606, 606, 619, 647], "R": [-91, -91, -51, -51, 30, 30, 35, 35, 51, 51, 76, 76, 77, 77, 87, 87, 107, 107, 109, 109, 112, 112, 120, 120, 123, 123, 145, 145, 156, 156, 182, 182, 207, 207, 241, 241, 274, 274, 282, 282, 302, 302, 327, 327, 336, 336, 430, 430, 598, 598, 611, 611, 628, 628], "A": [-71, -71, -40, -40, 35, 35, 40, 40, 50, 50, 88, 88, 95, 95, 97, 97, 100, 100, 102, 102, 112, 112, 120, 120, 130, 130, 141, 141, 149, 149, 157, 157, 203, 203, 275, 275, 276, 276, 282, 282, 330, 330, 335, 335, 343, 343, 379, 379, 596, 596, 610, 610, 634, 634]}, "dispersion_cm-1": {"(ζ, 0, 0)": {"ζ = 0": [-112, -111, 0, 0, 0, 51, 51, 56, 56, 76, 76, 77, 78, 91, 91, 95, 107, 110, 110, 111, 111, 112, 122, 131, 133, 133, 136, 148, 148, 150, 152, 180, 209, 246, 246, 246, 263, 263, 274, 276, 289, 289, 323, 323, 344, 344, 349, 353, 590, 594, 598, 633, 633, 666], "ζ = 1/4*": [-146, -144, -48, -31, 27, 33, 47, 54, 54, 55, 56, 70, 76, 92, 96, 98, 105, 108, 111, 113, 115, 115, 123, 123, 128, 134, 141, 144, 146, 147, 151, 165, 213, 232, 249, 251, 265, 272, 274, 276, 303, 305, 321, 324, 329, 332, 349, 356, 595, 597, 597, 627, 640, 663], "ζ = 1/2": [-179, -179, -58, -58, 32, 32, 48, 48, 59, 59, 62, 62, 86, 86, 102, 102, 104, 104, 112, 112, 115, 115, 116, 116, 132, 132, 143, 143, 145, 145, 151, 151, 221, 221, 253, 253, 275, 275, 281, 281, 307, 307, 313, 313, 330, 330, 353, 353, 596, 596, 612, 612, 654, 654]}, "(ζ, ζ, 0)": {"ζ = 0": [-112, -111, 0, 0, 0, 51, 51, 56, 56, 76, 76, 77, 78, 91, 91, 95, 107, 110, 110, 111, 111, 112, 122, 131, 133, 133, 136, 148, 148, 150, 152, 180, 209, 246, 246, 246, 263, 263, 274, 276, 289, 289, 323, 323, 344, 344, 349, 353, 590, 594, 598, 633, 633, 666], "ζ = 1/4*": [-179, -178, -57, -51, 28, 41, 43, 48, 49, 53, 68, 71, 79, 82, 84, 87, 99, 105, 110, 113, 116, 119, 121, 127, 131, 137, 138, 139, 145, 145, 151, 154, 215, 227, 255, 257, 267, 274, 276, 278, 312, 313, 313, 316, 328, 332, 349, 356, 595, 597, 603, 632, 636, 660], "ζ = 1/2": [-236, -236, -63, -63, 26, 26, 44, 44, 57, 57, 58, 58, 66, 66, 90, 90, 93, 93, 114, 114, 120, 120, 132, 132, 134, 134, 135, 135, 135, 135, 143, 143, 221, 221, 270, 270, 276, 276, 278, 278, 292, 292, 323, 323, 336, 336, 348, 348, 595, 595, 630, 630, 637, 637]}, "(0, 0, ζ)": {"ζ = 0": [-112, -111, 0, 0, 0, 51, 51, 56, 56, 76, 76, 77, 78, 91, 91, 95, 107, 110, 110, 111, 111, 112, 122, 131, 133, 133, 136, 148, 148, 150, 152, 180, 209, 246, 246, 246, 263, 263, 274, 276, 289, 289, 323, 323, 344, 344, 349, 353, 590, 594, 598, 633, 633, 666], "ζ = 1/4*": [-98, -86, -67, -67, 48, 48, 51, 51, 56, 56, 56, 57, 79, 80, 80, 94, 98, 98, 102, 102, 113, 113, 122, 126, 126, 134, 134, 140, 153, 153, 160, 201, 206, 206, 209, 247, 254, 254, 287, 287, 300, 300, 324, 324, 342, 348, 402, 402, 589, 597, 604, 622, 622, 659], "ζ = 1/2": [-133, -133, -80, 20, 33, 33, 44, 47, 50, 50, 55, 55, 71, 71, 81, 88, 90, 90, 100, 101, 113, 122, 122, 124, 124, 128, 132, 136, 156, 156, 167, 192, 192, 209, 218, 249, 263, 263, 294, 294, 301, 305, 323, 323, 330, 341, 447, 447, 588, 597, 606, 606, 619, 647]}}, "density_of_states": {"bin_width_cm-1": 40, "percent_of_modes": [4, 12, 18, 16, 1, 4, 8, 7, 8, 1, 1, 0, 0, 0, 3, 6, 2], "percent_imaginary": 7.4}, "mean_frequency_cm-1": null, "zero_point_energy_meV_per_atom": null, "vibrational_entropy_J_per_K_mol_atoms": null, "isochoric_heat_capacity_J_per_K_mol_atoms": null}, "structure": {"cell": {"a": 7.204, "c": 6.206}, "sites": [["Ba", "2a", 0, 0, 0], ["Ba", "4h", 0.1741, 0.6741, 0.5], ["Pt", "2d", 0, 0.5, 0], ["O", "2b", 0, 0, 0.5], ["O", "8k", 0.3641, 0.8641, 0.2163]], "relaxed_in": "r²SCAN", "starting_structure": "a calculated one from the Alexandria database"}, "ground_state": {"method": "r²SCAN", "program": "our DFT code", "energy_above_hull_meV_per_atom": 88, "magnetic_order": "ferromagnetic"}, "notes_on_the_results": {"notes": ["The imaginary modes weren't calculated again with more k-points, although too few can make one where the bands are steep.", "There are imaginary modes at 6 of the 6 wavevectors that were calculated. The lowest calculated mode is 236i cm⁻¹ at M. It has 97% of its kinetic energy on O, and moves the atoms mostly along c. O moves furthest. So in r²SCAN the crystal would distort at 0 K, but that functional can invent such a mode in a magnetic metal. In our test it gave a stable ferromagnet (hcp Co) a mode of about 250i cm⁻¹ in two codes, where PBEsol has a real one at 266 cm⁻¹.", "The sums over the modes don't count as values, since they need every mode to be real. With every imaginary mode, which is 7.4% of all, taken as a real one of the same size, the sums over the zone give a mean frequency of 215 cm⁻¹, a zero-point energy of 39.9 meV per atom, and at 298 K an entropy of 33.6 and a heat capacity of 22.1 J/(K·mol of atoms). The lowest gap in the spectrum runs from 447 to 588 cm⁻¹.", "It's calculated as a metal, without LO–TO splitting, so if the real crystal has a gap, the top of each band of modes may be too low.", "The forces are those of its calculated ferromagnetic order at 0 K.", "The remaining notes are on the crystal's structure and ground state.", "Spin–orbit coupling takes the ground state's density of states at the Fermi level from 0.74 to 0.54 per eV per atom. So large a change may come from a sharp peak, and is then unreliable."]}, "run_times": {"this_property": ["Our DFT code, r²SCAN single point, 43 runs (spin-polarised): from 29 s (18 atoms, 128 k-points) to 3.0 min (36 atoms, 64 k-points) on 16 vCPUs (Intel Xeon), summing to 78 min.", "phonopy, phonon spectrum and thermal properties from given force constants (18 atoms): 2 s on 4 vCPUs (AMD EPYC).", "phonopy, phonon density of states from given force constants (18 atoms): 2 s on 4 vCPUs (AMD EPYC).", "phonopy, phonon dispersion from given force constants (18 atoms): 1 s on 4 vCPUs (AMD EPYC).", "Together these used 21 vCPU-hours."]}}